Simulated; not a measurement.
{"formula": "CuCdCr4Se8", "space_group": "F-43m", "property": "magnetic moments under pressure", "method": {"name": "r²SCAN, from cells of slightly less and more volume with the shape and atoms relaxed, at 0 K", "program": "dft", "known_error": "In our tests of r²SCAN on three strongly magnetic metals, the net moment's fall with pressure was within 12% of the measured one in two of them, but three times too small in YFe₂, and in 29 crystals whose d ln m/d ln V was 1 or more, another meta-GGA found no magnetic order in half, and typically differed by a factor of two in the rest."}, "notes": ["The remaining notes are on the crystal's structure and ground state.", "Without a U, r²SCAN can turn an insulating sulfide or selenide with moments into a metal, as r²SCAN did GaV₄S₈ in our tests, though most such metals had no gap in HSE06 either.", "r²SCAN can give a metal moments that are too large, or that the real one lacks, and can choose the wrong order."], "values": {"log_moment_slope_with_log_volume": 0.55, "hydrostatic_bulk_modulus_GPa": 74.8}, "structure": {"cell": {"a": 10.604}, "sites": [["Cu", "4a", 0, 0, 0], ["Cd", "4c", 0.25, 0.25, 0.25], ["Cr", "16e", 0.6271, 0.6271, 0.6271], ["Se", "16e", 0.3895, 0.3895, 0.3895], ["Se", "16e", 0.8673, 0.8673, 0.8673]], "relaxed_in": "r²SCAN", "starting_structure": "a calculated one, made by putting other elements into a structure from the Materials Project or the Crystallography Open Database and relaxing it with the learned potential PET-OMat"}, "ground_state": {"method": "r²SCAN", "program": "dft", "energy_above_hull_meV_per_atom": 18, "magnetic_order": "ferromagnetic"}, "notes_on_the_results": {"notes": ["With 2% less and more volume (steps of 0.02 in ln V), and the shape and atoms relaxed, in the same magnetic order, the pressure changes by +1.56 and −1.43 GPa, which is a bulk modulus of 74.8 GPa.", "The integral of the spin density's size, which is 1.06 μB per atom, changes by −1.08% when squeezed and by +1.11% when stretched, so d ln m/d ln V is 0.55. The net moment changes by −0.001 and −0.001 μB per formula unit.", "The remaining notes are on the crystal's structure and ground state.", "The ground state's Fermi level lies about 0.4 eV below a gap of about 0.6 eV, with 1 hole between them for every 14 atoms."]}, "run_times": {"this_property": ["r²SCAN relaxation in a fixed cell, 3 runs (14 atoms, 7×7×7 k-mesh, spin-polarised): from 16 s (1 step) to 30 s (3 steps) on 16 vCPUs (AMD EPYC), summing to 67 s."]}}